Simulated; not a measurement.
{"formula": "Hf3Ti4Bi2", "space_group": "C2/m", "property": "altermagnetism and spin splitting", "method": {"name": "r²SCAN", "program": "dft", "known_error": "Its classing of a given order agreed with a second analysis for all 137 antiferromagnets in our tests, so it is as sure as the calculated order and structure."}, "notes": ["The values leave out spin–orbit coupling.", "The remaining notes are on the crystal's structure and ground state.", "r²SCAN can give a metal moments that are too large, or that the real one lacks, and can choose the wrong order."], "structure": {"cell": {"a": 10.504, "b": 3.75, "c": 9.973, "beta": 109.37}, "sites": [["Hf", "2a", 0, 0, 0], ["Hf", "4i", 0.35, 0, 0.4583], ["Ti", "4i", 0.0017, 0, 0.68], ["Ti", "4i", 0.3343, 0, 0.1042], ["Bi", "4i", 0.3226, 0, 0.7742]], "relaxed_in": "r²SCAN", "starting_structure": "a calculated one from the Alexandria database"}, "values": {"is_altermagnet": false, "largest_spin_moment_within_a_sphere_μB": 0.85}, "ground_state": {"method": "r²SCAN", "program": "dft", "energy_above_hull_meV_per_atom": 88, "magnetic_order": "antiferromagnetic"}, "notes_on_the_results": {"notes": ["In the calculated order, spins are parallel out to 2.94 Å, and opposed in all of the Ti1–Ti1 pairs at 3.58 Å and in none at 3.75 Å. An element's sites are numbered as they come in the structure. The real crystal's pattern can be another.", "It isn't an altermagnet, since a translation takes one spin's atoms to the other's, which makes the two spins' bands the same at every k-point. None of the orders that were searched is one."]}}